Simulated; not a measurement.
{"formula": "InP", "space_group": "F-43m", "property": "a U for most anions' p and metals' d shells, and the gap", "method": {"name": "ACBN0, starting from the crystal as relaxed in r²SCAN+rVV10", "program": "Octopus 16.4; Quantum ESPRESSO 7.5", "run_in": "PBEsol+U by ACBN0", "as_run": ["Octopus calculated a U, less its J, for each shell below, from its own orbitals and occupations by ACBN0, self-consistently in PBEsol, without spin or spin–orbit coupling and with no atom moved."], "by_quantity": ["band gap: PBEsol with ACBN0's U's"], "in_general": "ACBN0 gives most anions' p shells and most metals' filled or filling d shells a U, from their Hartree–Fock energy, self-consistently in PBEsol without spin–orbit coupling. Its orbitals aren't orthogonalised, which can change gaps by 1 eV. A magnet starts from its ground state's order, and its orbitals' states aren't searched. On 67 crystals, four magnetic, our tests missed measured gaps by 0.5 eV on average, and by up to 2.4. Octopus calculates the U's and the bands, and Quantum ESPRESSO checks the gap with the same U's. Our own scripts read the gaps from them."}, "notes": ["Octopus calculated a U, less its J, for each shell below, from its own orbitals and occupations by ACBN0, self-consistently in PBEsol, without spin or spin–orbit coupling and with no atom moved.", "Hubbard U: In 4d 16.06 and P 3p 3.87 eV. No other shell gets one. A state counts towards a U by its share on that shell, so the U is smaller, often by half, where the shell's band mixes with another.", "The band edges were sought on the k-mesh, and at the ground state's own edges and nearest valleys."], "structure": {"cell": {"a": 5.886}, "sites": [["In", "4a", 0, 0, 0], ["P", "4c", 0.25, 0.25, 0.25]], "relaxed_in": "r²SCAN+rVV10", "starting_structure": "a measured one from the Crystallography Open Database"}, "values": {"band_gap_by_ACBN0_in_eV": 1.49, "mean_U_of_the_most_electronegative_anion's_p_shell_by_ACBN0_in_eV": 3.9}, "notes_on_the_results": {"notes": ["Band gap: those U's give 1.49 eV (Quantum ESPRESSO, which checks it, gives 1.52 eV). It is direct. In plain PBEsol, on the same structure, the gap is 0.52 eV."]}, "run_times": {"this_calculation": ["Octopus, PBEsol ACBN0 self-consistent DFT+U ground state with a second run without U (2 atoms, 4×4×4 k-mesh, 26×26×26 real-space grid): 69 s on 16 vCPUs (AMD EPYC)."]}}